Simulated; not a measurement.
{"formula": "TlBa2PrCu2O7", "space_group": "P4/mmm", "property": "surface energy and band edges", "of": {"face": "(1 0 1)", "terminations": ["half a plane of Ba, with CuO at 0.27 Å beneath it as cut", "half a plane of Ba, with O at 0.49 Å beneath it as cut"]}, "method": {"name": "r²SCAN on a slab", "program": "our DFT code"}, "notes": ["The cut leaves half of one plane on each side, and a face that ends in a whole plane can have very different values.", "The cut breaks 14.5 Ba–O (2.58 to 2.94 Å), 3.9 Cu–O (1.95 Å), 3.9 Pr–O (2.49 Å) and 3.9 Tl–O (2.75 Å) bonds per nm², besides 1.9 Cu–O (2.54 Å) contacts, for the two new faces together.", "The slab's two sides differ, so its energy and stress are their means, and any pair of numbers is in the order of the terminations.", "The slab is bare and stoichiometric. A learned potential (PET-OMat) chose its cut and starting positions, from which r²SCAN relaxed it, with its middle held.", "The values leave out spin–orbit coupling.", "The remaining notes are on the crystal's structure and ground state.", "Pr is calculated as trivalent, with its 4f electrons held in the core, so their moment and levels are left out. Its PAW file is pslibrary's, regenerated with an added f projector that was set by agreement with VASP.", "Pr's filled 4f level can really lie above the anions' bands, and narrow the gap greatly.", "The ground state's values with spin–orbit coupling are our DFT code's without it, plus the changes that VASP finds in r²SCAN, since our DFT code can't add it with our PAW files that hold 4f electrons in the core.", "r²SCAN can choose the wrong magnetic order, or give one to a crystal that really has none."], "caution": "Some of these results are doubtful; see the notes after them.", "values": {"mean_surface_energy_J_per_m2": null, "ionisation_energy_eV": null, "electron_affinity_eV": null}, "structure": {"cell": {"a": 3.892, "c": 12.68}, "sites": [["Tl", "1a", 0, 0, 0], ["Ba", "2h", 0.5, 0.5, 0.2034], ["Pr", "1d", 0.5, 0.5, 0.5], ["Cu", "2g", 0, 0, 0.3638], ["O", "1c", 0.5, 0.5, 0], ["O", "2g", 0, 0, 0.1636], ["O", "4i", 0, 0.5, 0.3771]], "relaxed_in": "r²SCAN", "starting_structure": "a calculated one from the Open Quantum Materials Database", "slab": {"atoms": 130, "thickness_A": 18.6, "surface_cell": {"a": 7.78, "b": 13.82, "gamma": 73.6}}}, "ground_state": {"method": "r²SCAN", "program": "our DFT code", "energy_above_hull_meV_per_atom": 0, "magnetic_order_without_4f_moments": "antiferromagnetic"}, "notes_on_the_results": {"notes": ["More than 3.5 Å below the face, neighbouring atoms move 0.8 Å against each other as the slab relaxes, so it may no longer be a piece of this crystal. So its figures are unreliable, and none is given as a value.", "The remaining notes are on the crystal's structure and ground state.", "Without a U, the gap in r²SCAN of a compound with moments on an open d shell can be several times too narrow."], "on_the_method": {"known_error": "None applies, since it gives no value."}}, "run_times": {"this_property": ["The learned potential PET-OMat, first guess at the structure, which DFT may not use (26 atoms): 8 s on 4 vCPUs (Intel Xeon).", "The learned potential PET-OMat, screening and relaxations of candidate slabs, 7 runs: from 11 s (at most 96 atoms) to 6.1 min (at most 200 atoms, 9 faces) on 16 vCPUs, summing to 15 min.", "Our DFT code, r²SCAN relaxation in a fixed cell, 9 runs (spin-polarised, cell with vacuum): from 1.8 min (78 atoms, 6 k-points, 7 steps) to 24 min (156 atoms, 15 k-points, 9 steps) on 16 vCPUs, summing to 81 min.", "Our DFT code, r²SCAN relaxation in a fixed cell (130 atoms, 15 k-points, spin-polarised, cell with vacuum, 6 steps): 11 min on 32 vCPUs (Intel Xeon).", "Our DFT code, r²SCAN single point, 23 runs (spin-polarised): from 31 s (26 atoms, 108 k-points) to 27 min (156 atoms, 28 k-points, cell with vacuum) on 16 vCPUs, summing to 2.4 h.", "Our DFT code, r²SCAN single point, 4 runs (130 atoms, spin-polarised, cell with vacuum): from 6.3 min to 16 min (both of those: 28 k-points) on 32 vCPUs (AMD EPYC), summing to 43 min.", "Our DFT code, r²SCAN single point with band energies, 3 runs (spin-polarised): from 31 s (26 atoms, 64 k-points, bands at 1 k-point) to 10 min (130 atoms, 12 k-points, bands at 14 k-points, cell with vacuum) on 16 vCPUs, summing to 16 min.", "Our DFT code, r²SCAN single point with band energies (26 atoms, 16 k-points, bands at 1 k-point, spin-polarised): 33 s on 4 vCPUs (Intel Xeon).", "Our DFT code, HSE06 single point with band energies (26 atoms, 16 k-points, bands at 1 k-point, spin-polarised): 6.5 min on 16 vCPUs (Intel Xeon).", "Our DFT code, HSE06 single point, with its SCF unconverged (78 atoms, 6 k-points, spin-polarised, cell with vacuum): 27 min on 32 vCPUs (Intel Xeon).", "Our DFT code, HSE06 single point, unfinished (78 atoms, 6 k-points, spin-polarised, cell with vacuum): 20 h on 32 vCPUs (Intel Xeon).", "Together these used 753 vCPU-hours.", "These runs were for 7 cuts of its faces together."]}}